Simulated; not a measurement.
{"formula": "Nb4VW5", "space_group": "P4/mmm", "property": "electric field gradients and quadrupole couplings", "method": {"name": "r²SCAN", "program": "dft", "known_error": "In our tests on 74 crystals, 83 quadrupole couplings of various elements lay typically 10% from the measured ones, and within 25% four times in five, though small ones can be far off."}, "notes": ["Spin–orbit coupling is left out, which can move the gradients at and beside W. In our tests it moved some heavy elements' by next to nothing, and Bi's in Bi₂Se₃ by over half."], "caution": "Some of these results are doubtful; see the notes after them.", "values": {"sites": null}, "structure": {"cell": {"a": 3.199, "c": 15.981}, "sites": [["Nb", "2g", 0, 0, 0.1953], ["Nb", "2g", 0, 0, 0.3983], ["V", "1a", 0, 0, 0], ["W", "1d", 0.5, 0.5, 0.5], ["W", "2h", 0.5, 0.5, 0.0932], ["W", "2h", 0.5, 0.5, 0.2964]], "relaxed_in": "r²SCAN", "starting_structure": "a calculated one from the Alexandria database"}, "ground_state": {"method": "r²SCAN", "program": "dft", "energy_above_hull_meV_per_atom": 48, "magnetic_order": "none"}, "notes_on_the_results": {"notes": ["The gradients are for atoms at rest. Vzz is the tensor's principal value of largest size, in 10²¹ V/m², and η its asymmetry. C_Q is the size of eQVzz/h, for ⁹³Nb, which has spin 9/2 and Q = −320 mb (Stone, IAEA, INDC(NDS)-0833, 2021). A site's number counts its element's sites in the structure's order. None is given as a value, since a gradient at Nb didn't settle.", "The gradient at Nb1 didn't settle, since its Vzz of about +0.17 changes by 0.09 on a coarser mesh of k-points.", "The gradient at Nb2 didn't settle, since its Vzz of about +0.12 changes by 0.12 on a coarser mesh of k-points.", "Vzz at other sites: V −0.95, W1 +2.83, W2 −2.28, W3 +2.34.", "At another element's site that isn't called unsure, a coarser mesh of k-points may change the gradient by up to a quarter, or by 0.04 × 10²¹ V/m² where it is small."]}, "run_times": {"this_property": ["r²SCAN single point with electric field gradients (10 atoms, 2,592 k-points): 16 s on 16 vCPUs (AMD EPYC).", "r²SCAN single point with electric field gradients (10 atoms, 1,176 k-points): 28 s on 4 vCPUs (AMD EPYC).", "Together these used 6.1 vCPU-minutes."]}}